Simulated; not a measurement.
{"material": "amorphous SiO₂/largely crystalline HfO₂ with an oxide layer of 75% Ag and 25% Sr", "family": "dipole layers between amorphous silica and largely crystalline hafnia", "design": {"dopant": "Ag", "codopant": "Sr", "share": 25}, "added_cations_1e14_per_cm2": {"Ag": 5.44, "Sr": 1.81}, "method": "Learned potentials made this structure. NEP89 quenched the two films, and PET-MAD relaxed them, and then, with every mass set to 25 u, melted the middle of the stack at 5000 K, held it at 3200 K for 4.5 ps, cooled it to 1400 K in 9 ps and then to 100 K, and relaxed it. r²SCAN at 500 eV (PAW, Γ point, dipole correction) then relaxed it for up to 12 steps, towards 0.12 eV/Å. Atoms tagged 0 stayed where the potentials put them, and those tagged 2 moved as one body. The undoped stacks' and crystalline oxides' values were calculated beforehand in the DFT code, with the same PAW files. A threshold shift is the vacuum step of a blank, which is the same stack with a layer of HfO₂, less this stack's.", "check_against_measurements": "This method missed its check: for six elements, differences between mean shifts were 0.32 V off, where 0.25 was allowed and predicting no change gives 0.44. That supports a large change's direction, and not its size. The other quantities are unchecked. No measured shift was compared for Ag. Measured with Sr alone, in other stacks: the most negative of five caps of unknown dose (Kirsch et al., Applied Physics Letters, 2008), whose shifts were 0.25 to 0.6 V in size (Sivasubramani et al., VLSI Symposium 2007).", "limits": "There is no silicon channel, gate metal or fixed charge, and the layer was put at the interface by hand. The potentials have no explicit long-range electrostatics. PET-MAD's energies favour large dipoles more than r²SCAN's do, so it probably exaggerates differences between layers. The slab's free faces can set its gap. The melt's height is fixed by an assumed volume for each oxide, which the added thickness mostly repeats.", "note": "This is one small glass. Its step scatters from glass to glass by 0.6 to 1.2 V, depending on the layer, so only the mean of many is a prediction. A state's shares are as the DFT code divides it among the atoms, and another division would give other shares.", "zero_of_the_shifts": "The blank only adds HfO₂ to HfO₂, which should shift nothing, yet its vacuum step lies 0.26 ± 0.05 V from that of the stack with no layer, for an unknown cause. So the zero of these shifts is unsure by about that much, and those from the blank were mostly more negative than the measured ones.", "threshold_shift_of_all_cells_V": {"mean": -1.051, "standard_error": 0.075, "cells": 123, "mean_from_the_stack_with_no_layer": -0.787}, "r2SCAN": {"vacuum_step_hafnia_less_silica_eV": 0.329, "slab_gap_eV": 2.27, "highest_filled_state_shares": {"Si": 0.01, "O": 0.51, "Hf": 0.02, "Sr": 0.01, "Ag": 0.46}, "lowest_empty_state_shares": {"Si": 0.04, "O": 0.37, "Hf": 0.03, "Sr": 0.03, "Ag": 0.53}, "threshold_shift_V": -2.261, "largest_force_left_eV_per_angstrom": 0.113, "dopants": {"Ag": {"effective_coordination_number": 2.27, "oxygen_bond_angstrom": 2.184, "share_of_its_oxygens_on_Si": 0.64, "share_of_its_oxygens_on_Hf": 0.36}, "Sr": {"effective_coordination_number": 5.62, "oxygen_bond_angstrom": 2.568, "share_of_its_oxygens_on_Si": 0.67, "share_of_its_oxygens_on_Hf": 0.33}}, "Si_O_Si_bridges": 45, "oxygens_on_one_Si": 6, "O_O_bonds": 0}, "structure_from_the_learned_potentials": {"cell_angstrom": [10.5, 10.5, 29.0], "elements": "Si O O O O Si Si O O O Si O Si O O Si Si O Si Si O O O O O O O Si O O Si O O O O O O O Si O Si Si O O Si O Si O O O O Si O O O O Si O O O Si O O Si O O Si O O Si Si Si O Hf Hf O O O O O O O O Hf O Hf O O O O O Hf O Hf O Hf O O O O O Hf Hf O O Hf Hf O O O O O Hf Hf O O O O Hf Hf O O O O Hf Hf O O O O Hf Hf O O Hf Hf O Hf Hf O O O Hf O Sr O Ag Ag Ag Ag Ag O O Ag Sr O O", "tags": "0000010110110111001010101011001011000011011001010110110111100001101001002212221211111122212121211221211122121112221111221221121112222221122122111111111111111", "positions_angstrom": [[2.89, 8.423, 5.975], [7.888, 6.806, 6.323], [8.286, 2.009, 7.301], [9.665, 8.575, 5.827], [4.387, 8.602, 5.4], [2.685, 0.567, 12.012], [6.776, 9.222, 8.856], [3.531, 5.775, 9.61], [0.412, 5.661, 12.723], [8.072, 8.752, 7.992], [10.384, 7.034, 13.469], [9.976, 7.009, 10.349], [1.938, 3.24, 7.042], [7.367, 0.111, 9.435], [8.657, 4.387, 13.04], [9.103, 5.694, 10.094], [1.843, 8.073, 8.516], [3.144, 2.26, 6.562], [7.765, 5.772, 12.732], [1.388, 6.0, 6.517], [6.431, 2.119, 10.702], [4.971, 0.527, 5.81], [0.527, 8.179, 12.424], [1.742, 9.541, 5.618], [9.819, 4.373, 10.7], [8.966, 5.626, 8.511], [7.733, 5.885, 11.025], [10.105, 4.292, 12.311], [0.643, 9.047, 7.975], [0.4, 2.81, 6.738], [10.311, 0.676, 10.332], [2.182, 4.626, 6.279], [6.571, 10.337, 11.902], [2.515, 10.398, 13.454], [7.006, 9.18, 5.565], [5.868, 2.868, 6.254], [1.496, 6.551, 8.048], [10.315, 5.756, 6.219], [0.263, 8.301, 10.832], [5.935, 8.58, 10.103], [8.16, 8.385, 6.398], [5.27, 9.411, 11.436], [8.968, 1.247, 11.146], [10.125, 0.452, 6.347], [8.85, 5.644, 6.888], [4.277, 3.354, 10.004], [0.329, 9.528, 6.437], [1.782, 8.205, 10.142], [4.987, 1.571, 8.313], [0.583, 3.089, 12.752], [2.807, 4.488, 13.541], [9.874, 1.693, 7.319], [1.29, 0.715, 11.062], [9.964, 9.584, 10.355], [2.157, 7.042, 5.54], [6.384, 5.7, 13.444], [7.396, 0.829, 10.878], [2.123, 4.276, 11.088], [8.756, 6.986, 13.287], [5.635, 9.435, 7.73], [4.702, 1.822, 6.721], [6.578, 3.609, 8.616], [3.113, 8.473, 7.592], [2.176, 3.448, 12.494], [4.758, 8.209, 12.341], [1.97, 3.516, 8.627], [2.976, 4.273, 9.697], [10.328, 1.296, 8.804], [8.047, 4.34, 6.424], [5.564, 2.612, 9.432], [7.188, 3.207, 7.146], [5.518, 9.542, 6.116], [3.426, 2.134, 21.773], [10.425, 0.664, 23.166], [1.602, 7.411, 18.352], [6.921, 2.133, 21.777], [5.17, 4.621, 23.543], [5.176, 7.062, 23.594], [5.166, 8.773, 19.883], [5.177, 9.87, 23.539], [3.207, 0.9, 17.629], [7.14, 6.226, 17.794], [8.675, 8.752, 19.932], [3.428, 10.072, 19.37], [5.089, 0.756, 19.473], [10.416, 4.872, 19.465], [10.422, 4.662, 21.586], [10.42, 7.385, 21.78], [10.43, 9.913, 21.582], [10.405, 1.017, 17.908], [1.678, 9.868, 23.537], [5.232, 7.507, 18.02], [3.423, 4.662, 21.587], [3.38, 4.858, 19.404], [10.423, 2.136, 21.78], [6.931, 4.907, 19.441], [1.669, 8.746, 19.919], [3.423, 7.383, 21.783], [8.671, 4.621, 23.541], [10.389, 6.264, 17.937], [6.928, 7.381, 21.774], [1.641, 2.188, 18.334], [8.714, 7.463, 18.368], [1.636, 6.035, 19.835], [1.677, 1.809, 23.589], [3.426, 0.663, 23.164], [5.248, 2.294, 18.052], [8.669, 7.066, 23.6], [6.949, 8.725, 17.966], [10.433, 3.473, 17.98], [8.682, 3.497, 19.942], [3.429, 9.908, 21.582], [6.924, 5.915, 23.17], [8.672, 3.251, 22.068], [5.231, 3.529, 19.841], [1.705, 0.761, 19.735], [3.395, 8.614, 17.942], [7.068, 3.571, 17.928], [6.922, 0.666, 23.168], [8.673, 8.501, 22.065], [8.685, 0.753, 19.795], [1.671, 4.618, 23.542], [8.677, 9.874, 23.533], [5.137, 6.019, 19.399], [8.715, 2.179, 18.384], [1.673, 8.499, 22.065], [10.411, 8.731, 17.982], [3.356, 3.386, 18.035], [8.675, 6.035, 19.807], [5.171, 1.814, 23.596], [5.172, 3.253, 22.068], [5.176, 8.499, 22.066], [1.667, 7.06, 23.595], [6.924, 9.911, 21.585], [10.419, 5.914, 23.171], [6.873, 10.147, 19.425], [1.643, 3.495, 19.933], [1.674, 3.251, 22.066], [3.42, 5.913, 23.173], [0.54, 7.207, 14.894], [8.671, 1.814, 23.595], [6.924, 4.659, 21.586], [10.428, 10.124, 19.451], [7.03, 1.069, 17.91], [6.494, 4.869, 15.787], [3.029, 6.07, 17.764], [3.891, 3.348, 14.892], [2.81, 5.924, 15.534], [5.66, 5.99, 10.054], [2.219, 8.593, 14.712], [4.929, 7.689, 14.323], [3.066, 2.128, 12.314], [5.082, 6.87, 16.146], [3.066, 0.603, 15.49], [2.962, 6.573, 11.937], [5.319, 2.694, 16.114], [3.952, 10.392, 11.159]]}, "structure_after_r2SCAN": {"cell_angstrom": [10.5, 10.5, 29.0], "elements": "Si O O O O Si Si O O O Si O Si O O Si Si O Si Si O O O O O O O Si O O Si O O O O O O O Si O Si Si O O Si O Si O O O O Si O O O O Si O O O Si O O Si O O Si O O Si Si Si O Hf Hf O O O O O O O O Hf O Hf O O O O O Hf O Hf O Hf O O O O O Hf Hf O O Hf Hf O O O O O Hf Hf O O O O Hf Hf O O O O Hf Hf O O O O Hf Hf O O Hf Hf O Hf Hf O O O Hf O Sr O Ag Ag Ag Ag Ag O O Ag Sr O O", "tags": "0000010110110111001010101011001011000011011001010110110111100001101001002212221211111122212121211221211122121112221111221221121112222221122122111111111111111", "positions_angstrom": [[2.89, 8.423, 5.975], [7.888, 6.806, 6.323], [8.286, 2.009, 7.301], [9.665, 8.575, 5.827], [4.387, 8.602, 5.4], [2.67, 0.518, 11.973], [6.776, 9.222, 8.856], [3.517, 5.782, 9.613], [0.379, 5.69, 12.751], [8.072, 8.752, 7.992], [10.327, 7.081, 13.467], [9.998, 7.013, 10.316], [1.938, 3.24, 7.042], [7.354, 0.118, 9.426], [8.62, 4.414, 13.024], [9.112, 5.707, 10.09], [1.843, 8.073, 8.516], [3.144, 2.26, 6.562], [7.728, 5.793, 12.687], [1.388, 6.0, 6.517], [6.423, 2.118, 10.701], [4.971, 0.527, 5.81], [0.494, 8.195, 12.411], [1.742, 9.541, 5.618], [9.819, 4.39, 10.711], [8.966, 5.626, 8.511], [7.731, 5.91, 10.984], [10.084, 4.321, 12.328], [0.643, 9.047, 7.975], [0.4, 2.81, 6.738], [10.295, 0.664, 10.324], [2.182, 4.626, 6.279], [6.565, 10.326, 11.888], [2.5, 10.269, 13.365], [7.006, 9.18, 5.565], [5.868, 2.868, 6.254], [1.496, 6.551, 8.048], [10.315, 5.756, 6.219], [0.26, 8.309, 10.823], [5.937, 8.577, 10.092], [8.16, 8.385, 6.398], [5.259, 9.415, 11.411], [8.957, 1.243, 11.136], [10.125, 0.452, 6.347], [8.85, 5.644, 6.888], [4.277, 3.361, 9.997], [0.329, 9.528, 6.437], [1.782, 8.219, 10.138], [4.987, 1.571, 8.313], [0.546, 3.099, 12.75], [2.784, 4.459, 13.511], [9.874, 1.693, 7.319], [1.279, 0.692, 11.024], [9.936, 9.577, 10.334], [2.157, 7.042, 5.54], [6.312, 5.689, 13.324], [7.386, 0.826, 10.876], [2.108, 4.254, 11.079], [8.702, 7.013, 13.239], [5.635, 9.435, 7.73], [4.702, 1.822, 6.721], [6.578, 3.609, 8.616], [3.113, 8.473, 7.592], [2.143, 3.416, 12.477], [4.736, 8.215, 12.307], [1.97, 3.516, 8.627], [2.97, 4.274, 9.701], [10.328, 1.296, 8.804], [8.047, 4.34, 6.424], [5.562, 2.615, 9.433], [7.188, 3.207, 7.146], [5.518, 9.542, 6.116], [3.357, 1.928, 21.623], [10.356, 0.457, 23.016], [1.533, 7.215, 18.213], [6.852, 1.927, 21.628], [5.101, 4.415, 23.393], [5.107, 6.856, 23.444], [5.087, 8.561, 19.722], [5.108, 9.664, 23.389], [3.189, 0.74, 17.493], [7.064, 6.018, 17.669], [8.604, 8.559, 19.781], [3.364, 9.881, 19.228], [5.03, 0.553, 19.341], [10.35, 4.667, 19.314], [10.353, 4.455, 21.436], [10.351, 7.179, 21.631], [10.362, 9.706, 21.432], [10.348, 0.816, 17.765], [1.609, 9.662, 23.387], [5.152, 7.297, 17.936], [3.354, 4.456, 21.437], [3.327, 4.659, 19.279], [10.354, 1.93, 21.63], [6.878, 4.697, 19.308], [1.614, 8.548, 19.759], [3.354, 7.176, 21.633], [8.602, 4.415, 23.392], [10.329, 6.058, 17.788], [6.859, 7.175, 21.625], [1.579, 1.998, 18.185], [8.647, 7.26, 18.232], [1.574, 5.828, 19.668], [1.608, 1.603, 23.439], [3.357, 0.457, 23.014], [5.182, 2.082, 17.927], [8.6, 6.859, 23.451], [6.874, 8.518, 17.832], [10.366, 3.277, 17.821], [8.617, 3.295, 19.786], [3.36, 9.701, 21.432], [6.855, 5.709, 23.02], [8.603, 3.045, 21.918], [5.166, 3.316, 19.69], [1.65, 0.567, 19.574], [3.332, 8.458, 17.765], [7.003, 3.367, 17.78], [6.853, 0.459, 23.019], [8.604, 8.295, 21.916], [8.622, 0.556, 19.643], [1.602, 4.411, 23.392], [8.608, 9.668, 23.384], [5.089, 5.813, 19.307], [8.651, 1.971, 18.235], [1.604, 8.292, 21.916], [10.342, 8.532, 17.851], [3.291, 3.224, 17.877], [8.616, 5.837, 19.662], [5.102, 1.608, 23.446], [5.104, 3.047, 21.918], [5.107, 8.293, 21.917], [1.598, 6.854, 23.445], [6.855, 9.705, 21.435], [10.35, 5.707, 23.021], [6.818, 9.943, 19.278], [1.578, 3.295, 19.775], [1.605, 3.045, 21.916], [3.352, 5.707, 23.023], [0.428, 7.291, 14.9], [8.602, 1.608, 23.445], [6.856, 4.453, 21.437], [10.364, 9.927, 19.304], [6.961, 0.861, 17.77], [6.511, 4.666, 15.678], [3.063, 5.939, 17.665], [3.836, 3.234, 14.841], [2.912, 5.793, 15.465], [5.634, 6.017, 10.092], [2.289, 8.455, 14.815], [4.932, 7.64, 14.27], [3.016, 2.086, 12.299], [5.108, 6.695, 16.012], [3.12, 0.485, 15.363], [2.932, 6.555, 11.981], [5.284, 2.467, 15.966], [3.961, 10.404, 11.1]]}, "run_times": ["melt and quench of 2 cells with the learned potential PET-MAD, 64 runs (157 atoms): 2,708 to 5,599 s each on 4 vCPUs (AMD EPYC, Intel Xeon).", "r²SCAN relaxation, 125 runs (157 atoms): 108 to 845 s each on 16 vCPUs (AMD EPYC, Intel Xeon).", "HSE06 single point, 4 runs (157 atoms): 424 to 968 s each on 16 vCPUs (AMD EPYC, Intel Xeon)."]}